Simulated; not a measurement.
{"formula": "Cs4RbK3F8", "space_group": "R-3m", "property": "relaxed structure and formation energy", "method": {"name": "r²SCAN", "program": "dft", "known_error": "On oxides and halides in our tests, it missed measured formation enthalpies by 0.07 eV per atom and volumes by 1% on average. Its competing phases and elements may have used any of our builds. Put on one zero, their energies agreed within 0.13 meV per atom in nine of ten, but about one magnetic run in fifty ended in another state."}, "notes": ["A learned potential took the relaxation's first steps, and DFT finished it. No distortion of lower symmetry was looked for, except any that an order of spins or orbitals brings, so the crystal may be unstable against one.", "The hull is built from a list of measured and predicted phases of these elements, in the same method. Most of those were relaxed by a learned potential and then loosely by DFT, which in a few left the potential's cell as it was.", "A label such as Cs1 counts that element's sites, in the structure's order.", "The formation energy is relative to bcc Cs, bcc Rb, bcc K and F₂ molecules.", "Our list of phases has no other structure of this formula, so none was compared.", "The gap of a halide in r²SCAN is typically 25 to 35% too narrow, by our tests."], "caution": "Some of these results are doubtful; see the notes after them.", "values": {"formation_energy_eV_per_atom": -2.864, "energy_above_hull_meV_per_atom": 21, "cohesive_energy_eV_per_atom": 3.68, "band_gap_eV": 6.34, "density_g_per_cm3": 3.96, "volume_Å3_per_atom": 23.25, "magnetic_order": "none", "dimensions_of_bonding": 3, "is_polar": false, "nearest_neighbours_Å": {"K–F": 2.74, "Rb–F": 2.79, "Cs–F": 2.92}, "neighbours": {"Cs1": "6 F at 2.92 Å [CsF₆ octahedron, angles 85 to 95°]", "Cs2": "6 F (2 at 2.97 and 4 at 2.98 Å) [CsF₆ octahedron, angles 85 to 95°]", "Rb": "6 F at 2.79 Å [RbF₆ octahedron, angles 85 to 95°]", "K": "6 F (4 at 2.74 and 2 at 2.75 Å) [KF₆ octahedron, angles 85 to 95°]", "F1": "3 K at 2.75 Å and 3 Cs at 2.97 Å", "F2": "2 K at 2.74 Å, 1 Rb at 2.79 Å and 3 Cs (1 at 2.92 and 2 at 2.98 Å)"}, "lowest_mixture_of_other_formulas": [{"formula": "CsF", "space_group": "Fm-3m", "share_of_atoms": 0.5, "formation_energy_eV_per_atom": -2.856, "structure_is_from": "the Materials Project"}, {"formula": "KF", "space_group": "Fm-3m", "share_of_atoms": 0.375, "formation_energy_eV_per_atom": -2.929, "structure_is_from": "the Materials Project"}, {"formula": "RbF", "space_group": "Fm-3m", "share_of_atoms": 0.125, "formation_energy_eV_per_atom": -2.87, "structure_is_from": "the Materials Project"}], "energy_above_that_mixture_meV_per_atom": 21}, "structure": {"cell": {"a": 8.053, "c": 19.868}, "sites": [["Cs", "3a", 0, 0, 0], ["Cs", "9e", 0.5, 0, 0], ["Rb", "3b", 0, 0, 0.5], ["K", "9d", 0.5, 0, 0.5], ["F", "6c", 0, 0, 0.2403], ["F", "18h", 0.1633, 0.8367, 0.0923]], "relaxed_in": "r²SCAN", "before_relaxation": {"source": "a calculated one from the Alexandria database", "space_group": "R-3m", "cell": {"a": 8.189, "c": 20.158}, "sites": [["Cs", "3a", 0, 0, 0], ["Cs", "9e", 0.5, 0, 0], ["Rb", "3b", 0, 0, 0.5], ["K", "9d", 0.5, 0, 0.5], ["F", "6c", 0, 0, 0.2415], ["F", "18h", 0.1633, 0.8367, 0.0912]]}}, "notes_on_the_results": {"notes": ["No moments survive from a start with parallel spins.", "Whether the band gap is direct is left open, since the calculated cell is nearly 4 copies of a smaller one, whose bands it folds together."]}, "run_times": {"relaxation_and_ground_state": ["The learned potential PET-MAD, first guess at the structure, which DFT may not use (16 atoms): 8 s on 4 vCPUs (AMD EPYC).", "r²SCAN single point, 2 runs (16 atoms): 11 s (3×3×3 k-mesh, spin-polarised) and 17 s (5×5×5 k-mesh) on 4 vCPUs (Intel Xeon).", "r²SCAN relaxation (16 atoms, 3×3×3 k-mesh, 4 steps): 18 s on 4 vCPUs (Intel Xeon).", "r²SCAN single point with band energies, 2 runs (16 atoms, 3×3×3 k-mesh): 11 s (bands at 3 k-points) and 22 s (bands at 35 k-points) on 4 vCPUs (Intel Xeon).", "Together these used 5.8 vCPU-minutes."]}}